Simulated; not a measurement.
{"formula": "CrOCl", "space_group": "Pmmn", "property": "relaxed structure and ground state", "method": {"name": "r²SCAN+U+rVV10 (U = 1 eV on Cr)", "program": "dft", "in_general": "The crystal is relaxed with density functional theory in a plane-wave PAW code, using r²SCAN+U+rVV10, with spin. That is r²SCAN, a meta-GGA functional, with the nonlocal rVV10 term for dispersion forces and Dudarev's U of 1.4 eV on Ti, 1 eV on V, 1 eV on Cr, 1.7 eV on Mn, 2.5 eV on Fe, 2.3 eV on Co, 2.4 eV on Ni, 2.7 eV on Mo and 3 eV on W. DFT starts from a learned potential's guess (PET-MAD or PET-OMat) where that lies near the starting structure, and from the starting structure too where the guess goes far. A few collinear magnetic orders are tried wherever a moment survives, and the relaxation keeps the starting symmetry unless such an order, or an order of the orbitals, lowers it. All this is at 0 K, for perfectly ordered crystals, without zero-point energy or spin–orbit coupling. Each U acts on the metal's d orbitals, made orthogonal to its neighbours' orbitals. Shinagawa et al. fitted the values to oxides' enthalpies and cathodes' voltages (2026, arXiv:2611.35542), and we refitted V's and Fe's to measured enthalpies, since theirs act on other orbitals and are too strong on these. With a U the d electrons can settle in several states. So where a magnetic ion's electrons have a choice of orbitals, or a magnet has little or no gap, the DFT code searches for the lowest state within the cell. Where its orbitals have less symmetry than the crystal, the atoms are free to follow. Bonding puts some charge into orbitals that are formally empty, most often under 0.4 of an electron for each orbital and spin, but up to about 0.75 in those that point at the anions around trivalent or tetravalent Mn or Ni. So a d shell's printed occupations add up to more than its ion's count, by about 0.3 for a divalent ion in an oxide, 1 for a trivalent one, 2 for a tetravalent one, and 2 to 4.5 where it is formally empty.", "caveats": ["The reference energies of O₂, F₂, Cl₂ and each metal with a U, and most values of U, were fitted to measured formation enthalpies, which may have included this crystal's."]}, "caution": "Some of these results are doubtful; see the notes after them.", "structure": {"origin_choice": 2, "cell": {"a": 3.19, "b": 3.858, "c": 7.706}, "sites": [["Cr", "2a", 0.25, 0.25, 0.1091], ["O", "2b", 0.25, 0.75, 0.0538], ["Cl", "2b", 0.25, 0.75, 0.6713]], "relaxed_in": "r²SCAN+U+rVV10 (U = 1 eV on Cr)", "starting_structure": "a calculated one from the Materials Project", "before_relaxation": {"space_group": "Pmmn", "origin_choice": 2, "cell": {"a": 3.19, "b": 3.867, "c": 7.952}, "sites": [["Cr", "2a", 0.25, 0.25, 0.106], ["O", "2b", 0.25, 0.75, 0.0522], ["Cl", "2b", 0.25, 0.75, 0.6814]]}}, "values": {"volume_Å3_per_atom": 15.81, "density_g_per_cm3": 3.62, "formation_energy_eV_per_atom": -1.936, "band_gap_eV": 1.87, "least_direct_gap_eV": 2.04, "magnetic_order": "ferromagnetic", "net_spin_moment_μB_per_formula_unit": 3.0, "largest_atomic_spin_moment_μB": 2.46}, "notes_on_the_results": {"notes": ["Relaxed CrOCl: space group Pmmn, 6 atoms in the primitive cell, 15.81 Å³ per atom, 3.62 g/cm³", "Neighbours: Cr has 4 O (2 at 1.98 and 2 at 2.03 Å) and 2 Cl at 2.33 Å [CrO₄Cl₂ octahedron, angles 82 to 104°]. O has 4 Cr (2 at 1.98 and 2 at 2.03 Å). Cl has 2 Cr at 2.33 Å (87° apart). The shortest Cr–Cr distance is 3.02 Å.", "The strongest bonds, judged by their lengths, form layers, and the shortest contact between those is Cl–Cl at 3.64 Å.", "Formation energy: −1.936 eV per atom, from Cr's fitted energy, O₂'s fitted energy and Cl₂'s fitted energy.", "Magnetism: undecided, since the lowest states are too close to rank with confidence. One has opposed spins and no net moment, and the results here are for another, which is ferromagnetic, with a net moment of 3.00 μB per formula unit (μ₀M = 0.737 T). The pairs that O bridges at over 140° are Cr–O–Cr at 3.86 Å (155°). The moments within atomic spheres, whose radii are about 0.4 of each atom's shortest bond and so grow with it, are Cr 2.46 μB.", "This is the lowest state found from ten collinear starts. On the structure relaxed from parallel spins, rougher runs with fewer k-points give the states these energies in meV per Cr, by the share of Cr–Cr pairs that are opposed: parallel, 0; none at 3.02 Å, none at 3.86 Å and all at 6.52 Å, +0.1; 1/4 at 3.02 Å, none at 3.86 Å and 1/4 at 6.52 Å, +4.0; 1/4 at 3.02 Å, none at 3.86 Å and 3/4 at 6.52 Å, +4.0; half at 3.02 Å, all at 3.86 Å and half at 6.52 Å, +25. With the full k-points, and relaxed only where that promised a gain, the best other state lies 0.1 meV per Cr higher. The gap depends on the order: in r²SCAN+U+rVV10 and on the same k-points, the other state, with opposed spins and no net moment, has a gap that is 0.10 eV wider. The list leaves out further states, from +9.7 up.", "Occupations of the d shells' natural orbitals, out of 1 for each spin, with U = 1 eV on Cr: Cr, majority 0.98 × 3, 0.34, 0.32 and minority 0.24, 0.23, 0.09 × 2, 0.08.", "Band gap (r²SCAN+U+rVV10): 1.87 eV, indirect, from the zone-boundary point k = (0, 0, 0.5) to a point near k = (0.3, 0, 0.5). Both edges belong to the majority spin. The least direct gap within one spin is 2.04 eV, at the zone-boundary point k = (0, 0, 0.5). Here k is in the reciprocal axes of the conventional cell."]}, "run_times": {"this_calculation": ["r²SCAN+U+rVV10 single point, 12 runs: from 4 s (6 atoms, 60 k-points, light settings) to 9 s (24 atoms, 16 k-points, spin-polarised, light settings) on 4 vCPUs (AMD EPYC), summing to 68 s.", "r²SCAN+U+rVV10 relaxation, 2 runs (6 atoms, spin-polarised): 10 s (100 k-points, 2 steps) and 15 s (80 k-points, 8 steps) on 4 vCPUs (AMD EPYC).", "r²SCAN+U+rVV10 relaxation, 5 runs (spin-polarised): from 8 s (6 atoms, 448 k-points, 2 steps) to 15 s (24 atoms, 24 k-points, 6 steps) on 16 vCPUs (AMD EPYC), summing to 55 s.", "r²SCAN+U+rVV10 single point with band energies (6 atoms, 448 k-points, bands at 108 k-points, spin-polarised): 12 s on 16 vCPUs (AMD EPYC).", "r²SCAN+U+rVV10 single point with band energies, 2 runs (6 atoms, 448 k-points, spin-polarised): 13 s (bands at 11 k-points) and 16 s (bands at 7 k-points) on 4 vCPUs (AMD EPYC).", "Together these used 26 vCPU-minutes."]}}